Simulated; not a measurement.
{"formula": "TaTeSe", "space_group": "P2_1/m", "property": "orbital make-up of the electronic states", "method": {"name": "r²SCAN+rVV10, with Löwdin's projections of the states", "program": "our DFT code", "known_error": "In our tests on 61 crystals, our DFT code and VASP agreed within 0.05 eV on a centre and 1 point on a share nine times in ten, but another choice of orbitals often changes a share by 10 to 60% of itself, and typically moves a centre by 0.1 eV, or by 0.3 for an early metal's d and 0.7 for a metal's p."}, "notes": ["Our DFT code projects the states on free atoms' orbitals, made orthogonal by Löwdin's method, and our own script averages over energy, so counts and shares are approximate.", "A shell's centre is the mean energy of the middle 80% of its filled states, over all its element's atoms, and its marks are the means around their 10% and 90% points. Its count includes its share of the bonds, so a formally empty shell has one too.", "Energies are from the Fermi level, and states are counted down to −17 eV. A shell may have gaps between its marks, so its centre is a mean and needn't be a level. Weight in a distant band can pull a mark far out, and the centre too.", "Densities of states are of both spins, and are converged to about 5%, except beside narrow peaks and in dips. Those at the Fermi level are averaged over about 0.1 eV, so beside a steep edge they take in its tail.", "The rest of the states lies in shells that aren't named, such as most elements' outer s, or in no orbital, as between the atoms. Most metals' empty p shells aren't projected on, so their neighbours' counts and shares take in part of that weight.", "These states are calculated without spin–orbit coupling, which would split Se 4p, Ta 5d and Te 5p."], "structure": {"cell": {"a": 6.218, "b": 3.598, "c": 6.709, "beta": 91.34}, "sites": [["Ta", "2e", 0.2332, 0.25, 0.0032], ["Te", "2e", 0.5903, 0.25, 0.2676], ["Se", "2e", 0.9085, 0.25, 0.7565]], "relaxed_in": "r²SCAN+rVV10", "starting_structure": "a calculated one from the Alexandria database"}, "values": {"filled_shells": {"Ta 5d": {"electrons_per_atom": 4.0, "centre_eV": -3.23, "lower_mark_eV": null, "upper_mark_eV": -0.4}, "Te 5s": {"electrons_per_atom": 1.8, "centre_eV": -11.65, "lower_mark_eV": -12.3, "upper_mark_eV": -7.4}, "Te 5p": {"electrons_per_atom": 4.2, "centre_eV": -3.28, "lower_mark_eV": -5.6, "upper_mark_eV": -1.4}, "Se 4p": {"electrons_per_atom": 4.3, "centre_eV": -4.04, "lower_mark_eV": -5.8, "upper_mark_eV": -1.8}}, "states_at_the_fermi_level_per_eV_per_atom": 0.52, "mean_states_per_eV_per_atom_in_ranges_from_the_fermi_level": {"−1.5 to 0 eV": 0.38, "−0.3 to 0 eV": 0.57, "0 to 0.3 eV": 0.53, "0 to 1.5 eV": 0.51}, "shares_at_the_fermi_level_percent": {"Ta 5d": 70, "Se 4p": 13, "Te 5p": 13, "Te 5s": 1, "the rest": 4}, "states_at_the_fermi_level_per_eV_per_atom_of_its_element": {"Ta 5d": 1.09, "Te 5s": 0.01, "Te 5p": 0.2, "Se 4p": 0.21}}, "ground_state": {"method": "r²SCAN+rVV10", "program": "our DFT code", "energy_above_hull_meV_per_atom": 47, "magnetic_order": "none"}, "notes_on_the_results": {"notes": ["Part of Ta 5d lies far down, among the s bands, which pull its lower mark down to −8.3 eV, so that isn't given as a value.", "Within 1.5 eV of the Fermi level the density of states, per eV and atom and averaged over about 0.1 eV, is highest (0.71) at +1.10 eV. Within 1.5 eV of the Fermi level it is lowest (0.28) at −0.95 eV."]}, "run_times": {"this_property": ["Our DFT code, r²SCAN+rVV10 single point with density of states (6 atoms, 360 k-points, 1,980-point k-mesh for the density of states): 30 s on 16 vCPUs (AMD EPYC)."]}}